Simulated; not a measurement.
{"formula": "AgAl3", "space_group": "Pmmn", "property": "plasma frequency and Fermi velocity", "method": {"name": "r²SCAN", "program": "The DFT code and BoltzTraP2 26.3.1", "known_error": "In our tests on 28 metals, its plasma frequencies missed the measured ones by 13% in the median and were mostly too high, most of all in the magnets Fe and FeSn, at 1.7 and 2.6 times the measured."}, "notes": ["BoltzTraP2 interpolated the bands from 4945 irreducible k-points. The sums over the Fermi surface are at 300 K, without spin–orbit coupling. The plasma frequency is Drude's, unscreened. All electrons are taken to have one mean free path λ, which isn't calculated. Correlations that make electrons heavier are left out."], "structure": {"origin_choice": 2, "cell": {"a": 2.882, "b": 3.996, "c": 11.236}, "sites": [["Ag", "2a", 0.25, 0.25, 0.0697], ["Al", "2a", 0.25, 0.25, 0.3143], ["Al", "2a", 0.25, 0.25, 0.565], ["Al", "2a", 0.25, 0.25, 0.8145]], "relaxed_in": "r²SCAN", "starting_structure": "a calculated one from the Alexandria database"}, "values": {"plasma_frequency_eV": 8.01, "rms_fermi_velocity_1e5_m_per_s": 12.1, "resistivity_times_mean_free_path_1e-16_ohm_m2": 9.78, "lowest_plasma_frequency_eV": 6.47, "highest_plasma_frequency_eV": 9.38, "resistivity_times_mean_free_path_along_best_axis_1e-16_ohm_m2": 7.39, "resistivity_times_mean_free_path_along_worst_axis_1e-16_ohm_m2": 13.9}, "ground_state": {"method": "r²SCAN", "program": "dft", "energy_above_hull_meV_per_atom": 6, "magnetic_order": "none"}, "notes_on_the_results": {"notes": ["The plasma frequency is 9.38 eV along b, 7.93 along a and 6.47 along c, with a root mean square of 8.01.", "The resistivity times λ is 7.39 × 10⁻¹⁶ Ω m² along b, 10.1 along a and 13.9 along c, with a harmonic mean of 9.78."]}, "run_times": {"this_property": ["r²SCAN single point with band energies (8 atoms, 360 k-points, bands at 108 k-points): 14 s on 4 vCPUs (AMD EPYC).", "r²SCAN single point with band energies, 11 runs (8 atoms, 360 k-points): from 7 s (bands at 285 k-points) to 15 s (bands at 320 k-points) on 16 vCPUs, summing to 1.9 min.", "BoltzTraP2, band interpolation and Boltzmann transport, 4 runs (8 atoms): from 15 s (6 bands, 108 irreducible k-points) to 34 s (7 bands, 1,788 irreducible k-points) on 4 vCPUs (AMD EPYC), summing to 85 s.", "BoltzTraP2, band interpolation and Boltzmann transport (8 atoms, 7 bands, 4,945 irreducible k-points): 94 s on 32 vCPUs (AMD EPYC).", "Together these used 87 vCPU-minutes."]}}